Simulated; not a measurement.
{"film": "amorphous In–Ga–Zn oxide (In:Ga:Zn = 3:1:2)", "defect": "one added O", "series": "Added O atoms in amorphous In–Ga–Zn oxide (In:Ga:Zn = 3:1:2), from site to site", "method": "Plane-wave PAW DFT in our DFT code, at the one k-point (¼, ¼, ¼) and at the film's own fixed lattice. r²SCAN found the structures, with the middle of a smooth cutoff at 330 eV in the searches and then at 540 eV. HSE06, DD-PBE0 and HISS are single points at those structures, at 510 eV. DD-PBE0 has 1/ε∞ = 0.26 of exact exchange, by the film's calculated ε∞, and HISS is a double range-separated hybrid. An even number of electrons was relaxed without spin, and then tested for a lower magnetic state in r²SCAN, but in the hybrids only at a peroxide's saddles with a narrow gap. \"HSE06, relaxed\" is no single point, but has each structure converged again in HSE06. At each charge DFT relaxed starting structures about the site. Where a first round of those gave a form of the wanted sort, with an even number of electrons, a learned potential proposed more. The lowest form of that sort was taken, which needn't be the lowest in the cell. Where hops were searched, it then settled, step by step, into any lower minimum that it reaches with its charge kept, either over less than 0.2 eV or, if that minimum is no hop away, by a way no higher than its lowest hop. The film wasn't annealed about it. At −2 the added O is an oxide ion like the rest, and is taken to be the one that is left over when all O are matched to the perfect film's sites by the least movement. At 0 two O are bonded, as a peroxide. The first starts lay within about 3.5 Å of the chosen O, and were followed wherever they relaxed to. The charge −1, which has one hole within 4.2 Å of the added O, was searched from their forms. A single hole counts as trapped if two atoms have at least 0.45 of its spin in r²SCAN, by Hirshfeld's moments. r²SCAN tends to spread a hole, and to distort the film too little about it. It may find none where a hybrid would, and the hybrids' single points may bind one too weakly. That, or a missed form, would make the correlation energy U too low. So a hole was also relaxed in HSE06 directly, with the metals pushed back from one O near the defect, and the spin set there. It began from r²SCAN's lowest minimum, or from the form with no hole, and r²SCAN's starts may include its result. In \"HSE06, relaxed\", levels and comparisons between sites take the lower of the two forms, unless that hole went over 4.2 Å away. Where it's over 0.1 eV the lower, those comparisons leave out the other methods' values that involve this charge, as a film's means always do. They leave out those values in every method where HSE06's hole didn't stay at the defect, and r²SCAN's lies over 0.2 eV above one that spread or went elsewhere. A formation energy has the Fermi level at the same method's conduction edge, counts O from ½O₂ at rest, and has Kumagai and Oba's correction for a charge's images. A level (q/q′) is the Fermi level at which those charges' lowest forms tie. Unless they say otherwise, levels are counted from the same method's conduction edge in the perfect cell, with its atoms at rest, so a positive one is in the band. The valence edge is that cell's highest filled level, and a level under it means that the holes would rather be in the band. Two charges' forms may lie at different places, and what is calculated from both then includes the energy of that move. The edges are from a 2×2×2 mesh through Γ. Electrons that spread over more than a quarter of the atoms are the band's, and give no value. Atoms' charges and spins, lengths and harmonic wavenumbers are r²SCAN's, the last with all but the defect's own atoms held. A free energy adds the ideal gases, those atoms' modes and an O₂'s spin states, less the chosen O's three modes for each O of the film that those atoms include or replace, and no other change in the film's vibrations or edges. To see whether the glass itself had relaxed, each of r²SCAN's forms was undone and relaxed, which can miss a gain. A form one hop away wasn't, and may include one. It's the end of a hop that was recorded, and others may end lower. In, Ga and Zn count as bonded to O, F or N within 2.65, 2.35 and 2.5 Å, and to Cl within 0.35 more. Two anions are bonded within 2.1 Å, or 2.3 with Cl. A metal's count of O leaves out an added O₂. Its bond to O is broken or made if it passes that length by 0.15 Å on both sides. Coordinates are in Å from the middle of the defect's anions, or from the O that has most of a lone hole, as are a form's distances to the chosen site and to other forms. The film's change leaves out any atom that is added or taken out, with its bonds.", "film's_making": "The film is modelled by 7 cubic, periodic and stoichiometric cells of 168 atoms, with no surface and no hydrogen of their own. A learned potential cooled each from a melt, at 10 K/ps from 1,900 to 700 K, at no pressure. 1 more of this film's cells was dropped for beginning to crystallise. r²SCAN relaxed the cells to zero pressure, though a cube keeps a shear stress of about 1 GPa, and aged them: it put a vacancy (neutral, and +2) or a proton at each O, or a hydride beside each metal atom, relaxed, undid that and relaxed again, and kept any form that was over 0.04 eV lower with no O–O or metal–metal bond. A wider search can still find lower ones. A sputtered or ALD film isn't made so, and its structure may differ.", "known_errors": "At 30 sites of ten such defects in three compositions, r²SCAN's search was repeated with up to twice the starts and other random shakes. Of their 55 forms, 51 kept their energy within 0.05 eV. The other four differed by 0.3 to 0.5 eV (20 to 35% of r²SCAN's mean gap), two each way, so a search can miss a lower form. In cells four times as large, relaxed again in r²SCAN at the lower cutoff and with no new search, 55 formation energies moved by 0.13 eV, and 39 levels by 0.12 (root mean squares; both about 9% of that gap). Those of charged added O, of two holes and of two trapped electrons moved by up to 0.5. At the same structures, 16 r²SCAN levels differed in VASP by 0.04 eV, and 47 formation energies by 0.08 (root mean squares; 3 and 6% of that gap). From each method's conduction edge, 27 two-electron levels of added O, and of N, F or Cl in an O's place, lay on average 0.60 eV higher in r²SCAN than in the RPA with G₀W₀'s edge, and 0.42 higher in HSE06 (20 and 14% of G₀W₀'s gap). DD-PBE0's and HISS's differed from the RPA's by 2 and 4% of it (root mean squares).", "lab_check": "No energy or level of this defect in an amorphous film was compared with a measurement, so those and their trends with composition are unchecked. We found no sound measured energy of a peroxide of In, Ga or Zn. In crystals, the enthalpies of making Li₂O₂, SrO₂ and BaO₂ from their metals' oxides and O₂ were compared with measured ones, at 298 K and with r²SCAN's harmonic modes. HSE06's were too high by 0.29 eV for each added O (a root mean square; 49% of their size), which misses our bar of 0.2 eV, DD-PBE0's by 49%, HISS's by 41% and r²SCAN's by 27%. HSE06's changes between metals were off by 17% of the measured changes, within our bar of 50%. HSE06's gap of amorphous InGaZnO₄ is 21% under measured ones, and DD-PBE0's and HISS's are 8 to 9% over.", "cell": {"atoms": "In36 Ga12 Zn24 O96", "side_Å": 12.89, "film's_density_g/cm³": 6.19}, "site": "cell 7, site 147, an O that was chosen at random, apart from its cell's others", "cell's_gap_eV": {"r²SCAN": 1.17, "HSE06": 2.23, "DD-PBE0": 3.02, "HISS": 3.18, "HSE06, relaxed": 2.19}, "calculated_static_permittivity_in_the_correction": 13.9, "charges": [{"charge": "0", "starting_structures": "48", "it_is": "a peroxide ion", "bonds": ["O–O at 1.478 Å"], "its_anions": [{"atom": "O", "its_metals_(and_how_many_O_each_has)": "Zn at 2.16 Å (4 O), In at 2.21 Å (6 O), In at 2.40 Å (6 O)", "Bader_charge_e": -0.7}, {"atom": "O", "its_metals_(and_how_many_O_each_has)": "In at 2.12 Å (5 O), In at 2.25 Å (6 O)", "Bader_charge_e": -0.7}], "from_the_chosen_site_Å": 3.1, "film's_change": {"furthest_move": "In by 0.59 Å", "move_over_0.5_Å": "1 In", "bonds_broken": "1 In–O"}, "atoms_within_3.5_Å_xyz": "O -0.01 0.34 0.66; O 0.01 -0.34 -0.66; In -0.89 -2.25 -0.50; In 1.46 -0.79 1.87; Zn -1.76 1.14 1.62; O -0.69 2.24 -1.26; In -1.37 0.45 -2.25; In 0.63 2.64 0.42; O 0.41 -2.56 1.31; O 2.84 -1.12 0.07; O -3.02 0.56 0.34; O -2.42 -1.30 -1.71; Zn 2.08 -1.83 -1.68; O 2.29 2.18 -0.72; Zn 1.30 1.93 -2.38; O 2.16 1.17 2.33; O -0.53 2.62 2.17", "its_own_atoms'_wavenumbers_cm⁻¹": [873, 497, 416, 342, 296, 209], "formation_energy_eV": {"r²SCAN": 0.46, "HSE06": 0.65, "DD-PBE0": 0.64, "HISS": 0.57, "HSE06, relaxed": 0.65}, "to_add_for_a_free_energy_eV": {"against": "0.2 bar of O₂"}}, {"charge": "−1", "starting_structures": "7", "its_anions": [{"atom": "O", "its_metals_(and_how_many_O_each_has)": "Zn at 1.89 Å (4 O), Zn at 1.93 Å (4 O), Zn at 1.96 Å (5 O)", "Bader_charge_e": -1.03, "spin": 0.4}], "atoms_with_at_least_0.1_of_the_hole's_spin": [{"atom": "O", "its_metals_(and_how_many_O_each_has)": "Zn at 1.89 Å (4 O), Zn at 1.93 Å (4 O), Zn at 1.96 Å (5 O)", "Bader_charge_e": -1.03, "spin": 0.4, "is_the_defect's_own_atom": true}, {"atom": "O", "its_metals_(and_how_many_O_each_has)": "Zn at 1.92 Å (4 O), Zn at 2.10 Å (5 O), In at 2.14 Å (6 O), In at 2.55 Å (7 O)", "Bader_charge_e": -1.2, "spin": 0.19, "from_the_first_Å": 2.73, "is_the_defect's_own_atom": false}], "from_the_chosen_site_Å": 4.94, "film's_change": {"furthest_move": "O by 1.12 Å", "move_over_0.5_Å": "4 O, 1 Zn and 1 In", "bonds_broken": "1 In–O and 3 Zn–O", "bonds_made": "2 In–O and 1 Zn–O"}, "atoms_within_3.5_Å_xyz": "O 0.00 0.00 0.00; Zn -1.84 -0.33 -0.27; Zn 0.29 1.72 0.82; Zn 1.20 0.34 -1.51; O 1.40 2.25 -0.65; O -1.87 -0.91 -2.13; O -1.31 2.03 1.82; O 0.18 -0.27 3.04; O 2.79 -0.59 1.39; O 1.23 -1.26 -2.73; O 0.20 1.34 -3.07; O -3.23 1.08 -0.25; O -1.05 -3.02 1.41", "formation_energy_eV": {"r²SCAN": -0.3, "HSE06": 0.16, "DD-PBE0": -0.18, "HISS": -0.36, "HSE06, relaxed": 0.1}, "of_which_the_images'_correction_in_r²SCAN_eV": 0.08, "the_hole_as_it_relaxed_in_HSE06_directly,_with_that_method's_lengths_and_spins": {"its_anions": [{"atom": "O", "its_metals_(and_how_many_O_each_has)": "Zn at 1.93 Å (4 O), Zn at 2.01 Å (4 O), Zn at 2.02 Å (5 O)", "spin": 0.7}], "atoms_with_at_least_0.1_of_the_hole's_spin": [{"atom": "O", "its_metals_(and_how_many_O_each_has)": "Zn at 1.93 Å (4 O), Zn at 2.01 Å (4 O), Zn at 2.02 Å (5 O)", "spin": 0.7, "is_the_defect's_own_atom": true}, {"atom": "O", "its_metals_(and_how_many_O_each_has)": "Zn at 1.89 Å (4 O), Zn at 2.03 Å (5 O), In at 2.11 Å (6 O), In at 2.59 Å (7 O)", "spin": 0.14, "from_the_first_Å": 2.65, "is_the_defect's_own_atom": false}], "from_the_chosen_site_Å": 4.93, "from_the_other_charges'_forms_Å": {"0": 7.3, "−2": 0.1}, "film's_change": {"furthest_move": "O by 1.07 Å", "move_over_0.5_Å": "3 O, 1 Zn and 1 In", "bonds_broken": "1 In–O and 3 Zn–O", "bonds_made": "2 In–O and 1 Zn–O"}, "formation_energy_eV": {"HSE06, relaxed": 0.1}}}, {"charge": "−2", "starting_structures": "48", "it_is": "an oxide ion", "its_anions": [{"atom": "O", "its_metals_(and_how_many_O_each_has)": "Zn at 1.86 Å (4 O), Zn at 1.89 Å (5 O), Zn at 1.90 Å (4 O)", "Bader_charge_e": -1.25}], "from_the_chosen_site_Å": 4.95, "film's_change": {"furthest_move": "O by 1.16 Å", "move_over_0.5_Å": "6 O, 1 Zn and 1 In", "bonds_broken": "2 In–O and 4 Zn–O", "bonds_made": "3 In–O and 1 Zn–O"}, "atoms_within_3.5_Å_xyz": "O 0.00 0.00 0.00; Zn -1.81 -0.31 -0.28; Zn 1.11 0.25 -1.51; Zn 0.33 1.70 0.78; O 1.51 2.43 -0.63; O -1.88 -0.90 -2.16; O 0.19 -0.21 3.09; O -1.26 2.15 1.84; O 2.85 -0.55 1.41; O 1.22 -1.27 -2.81; O 0.21 1.36 -3.04; O -3.21 1.13 -0.26; O -1.06 -2.98 1.41", "its_own_atoms'_wavenumbers_cm⁻¹": [608, 511, 311], "highest_filled_Kohn–Sham_level,_where_it's_over_the_valence_edge_and_lies_at_the_defect,_from_the_conduction_edge_eV": {"r²SCAN": -0.54, "HSE06": -1.63, "DD-PBE0": -2.42, "HISS": -2.54, "HSE06, relaxed": -1.66}, "formation_energy_eV": {"r²SCAN": -1.02, "HSE06": -1.1, "DD-PBE0": -1.8, "HISS": -2.13, "HSE06, relaxed": -1.15}, "of_which_the_images'_correction_in_r²SCAN_eV": 0.34, "to_add_for_a_free_energy_eV": {"against": "0.2 bar of O₂"}}], "between_the_charges'_forms_in_r²SCAN_Å": {"0 and −1": 7.3, "0 and −2": 7.3, "−1 and −2": 0.1}, "levels_from_the_conduction_edge_eV": {"(0/−2)": {"r²SCAN": -0.74, "HSE06": -0.88, "DD-PBE0": -1.22, "HISS": -1.35, "HSE06, relaxed": -0.9}, "(0/−1)": {"r²SCAN": -0.76, "HSE06": -0.49, "DD-PBE0": -0.82, "HISS": -0.93, "HSE06, relaxed": -0.55}, "(−1/−2)": {"r²SCAN": -0.72, "HSE06": -1.27, "DD-PBE0": -1.62, "HISS": -1.77, "HSE06, relaxed": -1.25}}, "those_levels_over_the_valence_edge_eV": {"(0/−2)": {"r²SCAN": 0.43, "HSE06": 1.35, "DD-PBE0": 1.79, "HISS": 1.83, "HSE06, relaxed": 1.29}, "(0/−1)": {"r²SCAN": 0.41, "HSE06": 1.74, "DD-PBE0": 2.2, "HISS": 2.25, "HSE06, relaxed": 1.64}, "(−1/−2)": {"r²SCAN": 0.45, "HSE06": 0.96, "DD-PBE0": 1.39, "HISS": 1.4, "HSE06, relaxed": 0.94}}, "correlation_energy_U,_the_second_electron's_level_less_the_first's_eV": {"r²SCAN": 0.04, "HSE06": -0.77, "DD-PBE0": -0.8, "HISS": -0.85, "HSE06, relaxed": -0.7}, "stablest_of_these_charges_at_the_conduction_edge,_before_any_hop": {"r²SCAN": "−2", "HSE06": "−2", "DD-PBE0": "−2", "HISS": "−2", "HSE06, relaxed": "−2"}, "those_methods_agree_on_it": true, "notes": ["At charge −1, the film doesn't go back once the defect is undone, but in r²SCAN stays 0.27 eV over where it began.", "At charge −2, the film doesn't go back once the defect is undone, but in r²SCAN stays 0.24 eV over where it began."], "note_on_the_runs": "A run of rough relaxations has up to four, with the time of all and the steps of the longest.", "run_times": ["rough r²SCAN relaxations of a search, in our DFT code, 39 runs (168 to 169 atoms): 77 to 1,372 s each on 4 vCPUs (AMD EPYC, Intel Xeon).", "relaxations with a learned potential, and not DFT, 2 runs (169 atoms): 7 to 8 s each on one shared H100.", "r²SCAN relaxation and single point, in our DFT code, 5 runs (168 to 169 atoms): 180 to 798 s each on 8 vCPUs (AMD EPYC, Intel Xeon).", "single points in HSE06, DD-PBE0, HISS, with the search for lower states, in our DFT code, 3 runs (169 atoms): 41 to 139 s each on one H100.", "HSE06 relaxation and single point, in our DFT code, 4 runs (169 atoms): 23 to 69 s each on one H100.", "r²SCAN force constants by finite differences, in our DFT code, 3 runs (168 to 169 atoms): 170 to 400 s each on 8 vCPUs (AMD EPYC).", "the molecule O₂ in each method, in our DFT code (2 atoms): 46 s on one H200.", "rough r²SCAN relaxations of a search, in our DFT code (168 atoms): 68 s on 8 vCPUs (AMD EPYC).", "r²SCAN relaxation and single point, in our DFT code (168 atoms): 12 s on one H200.", "single points in HSE06, DD-PBE0, HISS, with the search for lower states, in our DFT code (168 atoms): 41 s on one H200.", "HSE06 relaxation and single point, in our DFT code (168 atoms): 31 s on one H200.", "single points in r²SCAN, HSE06, DD-PBE0, HISS, with the search for lower states, in our DFT code (168 atoms): 132 s on one H200.", "single points in HSE06, with the search for lower states, in our DFT code (168 atoms): 43 s on one H200."]}